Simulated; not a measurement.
{"formula": "AgIrAsO6", "space_group": "P-31c", "property": "relaxed structure and formation energy", "method": {"name": "r²SCAN", "program": "Our DFT code, and our DFT code for spin–orbit coupling, in r²SCAN's locally collinear form", "known_error": "On oxides and halides in our tests, it missed measured formation enthalpies by 0.07 eV per atom and volumes by 1% on average. Its competing phases and elements may have used any of our builds. Put on one zero, their energies agreed within 0.13 meV per atom in nine of ten, but about one magnetic run in fifty ended in another state."}, "notes": ["A learned potential took the relaxation's first steps, and DFT finished it. No distortion of lower symmetry was looked for, except any that an order of spins or orbitals brings, so the crystal may be unstable against one.", "The hull is built from a list of measured and predicted phases of these elements, in the same method. Most of those were relaxed by a learned potential and then loosely by DFT, which in a few left the potential's cell as it was.", "In our tests the cohesive energies of 22 transition metals missed by 0.4 eV per atom on average, and a compound carries its elements' errors in proportion.", "The states at the Fermi level are averaged over about 0.1 eV.", "The formation energy is relative to fcc Ag, fcc Ir, black As (not its usual form) and O₂ molecules.", "Our list of phases has no other structure of this formula, so none was compared.", "Without a U, r²SCAN can turn an insulating oxide or halide with moments into a metal.", "The magnetic orders were compared without spin–orbit coupling, which is strong on Ir, and can change which is lowest.", "r²SCAN can give a metal moments that are too large, or that the real one lacks, and can choose the wrong order."], "caution": "Some of these results are doubtful; see the notes after them.", "values": {"formation_energy_eV_per_atom": -0.826, "energy_above_hull_meV_per_atom": 47, "cohesive_energy_eV_per_atom": 4.15, "band_gap_eV": 0.0, "states_at_fermi_level_per_eV_per_atom": 0.33, "unenhanced_sommerfeld_coefficient_mJ_per_K2_per_mol_of_atoms": 0.79, "density_g_per_cm3": 7.39, "volume_Å3_per_atom": 11.77, "magnetic_order": "antiferromagnetic", "kind_of_order_is_decided_in_this_method": true, "net_moment_μB_per_formula_unit": 0.0, "formation_energy_with_spin_orbit_eV_per_atom": -0.838, "band_gap_with_spin_orbit_eV": 0.0, "states_at_fermi_level_with_spin_orbit_per_eV_per_atom": 0.31, "dimensions_of_bonding": 3, "is_polar": false, "nearest_neighbours_Å": {"As–O": 1.85, "Ir–O": 1.94, "Ag–O": 2.33}, "neighbours": {"Ag": "6 O at 2.33 Å [AgO₆ octahedron]", "Ir": "6 O at 1.94 Å [IrO₆ octahedron, angles 78 to 96°]", "As": "6 O at 1.85 Å [AsO₆ octahedron, angles 82 to 96°]", "O": "1 As at 1.85 Å, 1 Ir at 1.94 Å (As–O–Ir 100°) and 1 Ag at 2.33 Å"}, "shortest_distances_of_other_pairs_Å": {"Ag–Ir": 3.78}, "lowest_mixture_of_other_formulas": [{"formula": "IrO2", "space_group": "P4_2/mnm", "share_of_atoms": 0.333, "formation_energy_eV_per_atom": -0.949, "structure_is_from": "the Materials Project"}, {"formula": "AgAs2O6", "space_group": "C2/c", "share_of_atoms": 0.333, "formation_energy_eV_per_atom": -1.049, "structure_is_from": "our own calculations"}, {"formula": "Ag2AsO4", "space_group": "Fddd", "share_of_atoms": 0.259, "formation_energy_eV_per_atom": -0.79, "structure_is_by_analogy": true}, {"formula": "O2", "space_group": "C2/m", "share_of_atoms": 0.074, "formation_energy_eV_per_atom": -0.028, "structure_is_from": "the Materials Project"}], "energy_above_that_mixture_meV_per_atom": 47}, "structure": {"cell": {"a": 5.037, "c": 9.64}, "sites": [["Ag", "2b", 0, 0, 0], ["Ir", "2c", "1/3", "2/3", 0.25], ["As", "2d", "2/3", "1/3", 0.25], ["O", "12i", 0.0126, 0.3812, 0.6422]], "relaxed_in": "r²SCAN", "before_relaxation": {"source": "a calculated one from the Alexandria database", "space_group": "P-31c", "cell": {"a": 5.117, "c": 9.74}, "sites": [["Ag", "2b", 0, 0, 0], ["Ir", "2c", "1/3", "2/3", 0.25], ["As", "2d", "2/3", "1/3", 0.25], ["O", "12i", 0.0097, 0.3825, 0.6408]]}}, "notes_on_the_results": {"notes": ["The values with spin–orbit coupling rest on a further run, with no atom moved and the spins started along c. All the others leave it out. In our tests on six compounds, our DFT code and VASP differed by 0.01 eV per atom on average in the coupling's effect on the formation energy. The states vary steeply with energy near the Fermi level, so their average can be far from the density at that level itself.", "Through its 6 O, Ag shares corners with 6 Ir and 6 As. Through its 6 O, Ir shares edges with 3 As, and corners with 6 Ag. Through its 6 O, As shares edges with 3 Ir, and corners with 6 Ag.", "In its magnetic order, a distortion strains the crystal by up to 1.1% and shifts atoms by up to 0.03 Å, which is averaged out in the structure that is given.", "The run with the coupling was started afresh, and also from larger moments. The starts ended within 0.1 meV per atom of each other, and the first is given. The spins' common axis was held where it started, and another may be lower in energy.", "With spin–orbit coupling, Ir's spin density can point many ways within each atom, and r²SCAN has no unique form for that. The run with it takes the locally collinear form, which follows the spin's direction at each point. The gap and Ir's spin can depend strongly on that choice, and on the code. The projected form, which is our DFT code's default and takes only the spin along one axis, tends to give narrower gaps, and the multicollinear form wider ones. None is known to be the most accurate. We haven't tested this form's energies or densities of states against another code."]}, "run_times": {"relaxation_and_ground_state": ["The learned potential PET-MAD, first guess at the structure, which DFT may not use (18 atoms): 12 s on 4 vCPUs (Intel Xeon).", "Our DFT code, r²SCAN single point, 3 runs (18 atoms): from 15 s (48 k-points, spin-polarised) to 20 s (196 k-points, light settings) on 4 vCPUs (AMD EPYC), summing to 51 s.", "Our DFT code, r²SCAN single point, 15 runs (spin-polarised): from 8 s (18 atoms, 108 k-points, light settings) to 63 s (36 atoms, 300 k-points) on 16 vCPUs (AMD EPYC), summing to 5.3 min.", "Our DFT code, r²SCAN relaxation, 4 runs (spin-polarised): from 20 s (18 atoms, 256 k-points, 6 steps) to 53 s (36 atoms, 90 k-points, 6 steps) on 16 vCPUs (AMD EPYC), summing to 2.8 min.", "Our DFT code, r²SCAN single point with band energies (36 atoms, 300 k-points, bands at 189 k-points, spin-polarised): 2.2 min on 16 vCPUs (AMD EPYC).", "Our DFT code, r²SCAN single point (36 atoms, 54 k-points, with the density of states on a finer mesh, spin-polarised): 66 s on 16 vCPUs (AMD EPYC).", "Our DFT code, r²SCAN+SOC single point, 2 runs (36 atoms, 54 k-points, with the density of states on a finer mesh): 8.3 to 17 min each on 16 vCPUs (Intel Xeon).", "Together these used 9.7 vCPU-hours."]}}